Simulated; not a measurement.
{"formula": "Ti4Cr3Mn5", "space_group": "Amm2", "property": "magnetic ground state among collinear orders", "method": {"name": "r²SCAN", "program": "dft", "known_error": "On metals of V to Ni other than oxides and halides in our tests, it told rightly whether a magnet has a net moment or is an antiferromagnet in 82 of 96, made strong magnets' net moments 14% too large on average, and gave moments to 13 of 22 that have no magnetic order. Its competing phases and elements may have used any of our builds. Put on one zero, their energies agreed within 0.13 meV per atom in nine of ten, but about one magnetic run in fifty ended in another state."}, "notes": ["The moments are spins alone, and a site's is that within a sphere whose radius is about 0.4 of its atom's shortest bond.", "A label such as Ti1 counts that element's sites, in the structure's order.", "r²SCAN puts the magnetic metals Cr, Fe and Co too low in energy beside many of their compounds, so one that has been made can seem unstable, most of all where that element is among its competing phases.", "Plain r²SCAN's moments in the antiferromagnetic metals that we tested were about right where the measured ones are large, but 1 to 2 μB too high where those are about 2 μB or less. Plain r²SCAN also gives moments, small or large, to many metals that have no magnetic order."], "caution": "Some of these results are doubtful; see the notes after them.", "values": {"magnetic_order": "antiferromagnetic", "kind_of_order_is_decided_in_this_method": true, "net_moment_μB_per_formula_unit": 0.0, "site_moments_μB": {"Ti1": [0.41, -0.41], "Ti2": [0.42, -0.42], "Cr1": [1.87, -1.87], "Cr2": [2.03, -2.03], "Mn1": [2.59, -2.59], "Mn2": [2.41, -2.41], "Mn3": [2.57, -2.57]}, "list_of_orders": [{"order": "the ground state's order (spins opposed in all of the Cr1–Mn2 pairs at 2.38 Å, all of the Cr2–Mn1 pairs at 2.38 Å, all of the Cr2–Mn3 pairs at 2.40 Å, all of the Mn1–Mn3 pairs at 2.41 Å and all of the Cr2–Mn2 pairs at 2.45 Å)", "energy_meV_per_magnetic_atom": -5.2}, {"order": "Cr opposed to Mn (spins opposed in all of the Cr1–Mn2 pairs at 2.38 Å, all of the Cr2–Mn1 pairs at 2.38 Å, all of the Cr2–Mn3 pairs at 2.40 Å, none of the Mn1–Mn3 pairs at 2.41 Å and all of the Cr2–Mn2 pairs at 2.45 Å)", "energy_meV_per_magnetic_atom": 0}, {"order": "spins opposed in half of the Cr1–Mn2 pairs at 2.38 Å, all of the Cr2–Mn1 pairs at 2.38 Å, all of the Cr2–Mn3 pairs at 2.40 Å, none of the Mn1–Mn3 pairs at 2.41 Å and half of the Cr2–Mn2 pairs at 2.45 Å", "energy_meV_per_magnetic_atom": 51}]}, "structure": {"cell": {"a": 7.775, "b": 5.026, "c": 8.526}, "sites": [["Ti", "4c", 0.1826, 0, 0], ["Ti", "4c", 0.314, 0, 0.32], ["Cr", "2a", 0, 0, 0.4829], ["Cr", "4c", 0.2502, 0, 0.6606], ["Mn", "2b", 0.5, 0, 0.8339], ["Mn", "4d", 0, 0.2463, 0.2464], ["Mn", "4e", 0.5, 0.2462, 0.0717]], "relaxed_in": "r²SCAN", "starting_structure": "a guess, made by putting other elements into another crystal's structure, and relaxing or resizing it with learned potentials"}, "ground_state": {"method": "r²SCAN", "program": "dft", "energy_above_hull_meV_per_atom": 37}, "notes_on_the_results": {"notes": ["By their coarse meshes of k-points, the list's energies can be several meV off.", "Spins are opposed in all of the Cr1–Mn2 pairs at 2.37 Å and in all of the Mn1–Mn3 pairs at 2.37 Å.", "This is the lowest state found from 64 collinear starts. The list's distances and energies, per Cr or Mn atom, are from rougher runs with fewer k-points, on the structure relaxed from parallel spins. With the two compared states relaxed and with the full k-points, this state lies 30 meV per Cr or Mn atom below the state that parallel spins led to. Some spins of a parallel start turned over by themselves, so there is no relaxed parallel state to compare with. The list leaves out further states, from +57 up.", "This order ends lower than in the list, after a relaxation that shifts atoms by up to 0.10 Å."]}}